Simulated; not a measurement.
{"film": "amorphous In–Ga–Zn oxide (In:Ga:Zn = 1:1:2)", "defect": "one added H", "method": "Plane-wave PAW DFT in VASP 6.6.1, with the potentials In_d, Ga_d_GW, Zn, O and H, at 450 eV, in a periodic amorphous cell of about 72 metal atoms, made self-consistent at the one k-point (¼, ¼, ¼). Each run begins with a rough one in PBEsol, which in a charged cell gives a BRMIX warning, as it starts from neutral atoms. Every run is a single point at a structure that r²SCAN relaxed in our DFT code, in a cell that a learned potential had quenched. A defect's structure is a minimum from a search about one site. It needn't be the lowest there, nor its charge the stable one. The cell has one defect for about 100 O, and a uniform background cancels any charge. Its O are matched to the perfect film's by the least movement, which also names any vacant site, and a distance from the defect is from the nearest of that site and its H. r²SCAN and LAK are meta-GGAs, and HSE06 is a screened hybrid. A shift is a core electron's binding energy, as XPS sees it, less its element's mean in the perfect cell. An initial-state shift has no hole, and is that of the depth of r²SCAN's 1s level, for the metals too. A shift with the hole comes from the cost in total energy of taking an electron from one atom's O 1s, In 3d, Ga 2p or Zn 2p shell and out of the cell, while the valence electrons relax, without spin, and the atoms and the other core electrons are held. That cost less the 1s level's depth is set against its mean over eight O, or two atoms of that metal, drawn at random from the perfect cell, and the difference is added to the initial-state shift. A defect's cell is aligned with the perfect one on the levels of the half of the atoms that lie furthest from the defect. The atoms described are any hydroxyl's O, the nearest metal to any H on metal and, where electrons are trapped, the nearby metal or pair of metals whose spheres gain most s electrons in r²SCAN. Beside an H, those must also match the metals that hold the electrons in our DFT code. If that leaves no O or no metal, the most changed one is added, which is that within 4 Å whose 1s level the defect moves most, up or down. In, Ga and Zn count as bonded to O within 2.65, 2.35 and 2.5 Å, and to H within 2.45, 2.2 and 2.25, and H to O within 1.3.", "film's_making": "The film is modelled by 8 cubic, periodic and stoichiometric cells of 162 atoms, with no surface and no hydrogen of their own. A learned potential cooled each from a melt, at 30 K/ps from 1,900 to 700 K, at no pressure. Most compositions were cooled more slowly, but those like this one then tend to crystallise. r²SCAN relaxed the cells to zero pressure, though a cube keeps a shear stress of about 1 GPa, and aged them: it put a vacancy (neutral, and +2) or a proton at each O, or a hydride beside each metal atom, relaxed, undid that and relaxed again, and kept any form that was over 0.04 eV lower with no O–O or metal–metal bond. A wider search can still find lower ones. A sputtered or ALD film isn't made so, and its structure may differ.", "known_errors": "An initial-state shift can have the wrong sign beside a defect: in our first 450 or so defects, r²SCAN's hole added 0.4 to 1.0 eV at a hydroxyl, and took 0.3 to 1.0 eV from a metal with trapped electrons, 0.2 ± 0.1 from a hydride's metal and 0.1 ± 0.2 from an O beside a vacancy. Beside a charged defect that was alone, with no free carriers, the shifts would be roughly 0.2 eV higher for each positive charge and lower for each negative one, which can be 100% of them, and that isn't added. The few drawn atoms leave the zero of the shifts with a hole unsure by about 0.04 eV, or 8% of a shift of 0.5 eV. In five defects' cells, a cutoff of 600 eV or four k-points moved r²SCAN's shifts by at most 0.01 eV, or 2% of their mean size. Between gases, such shifts were within about 5% of those of PySCF with all electrons, though each metal had only two or three gases. No larger cell was tried, and no second code has repeated a film.", "lab_check": "Against hydroxyls' measured O 1s shifts in eight crystalline hydroxides and oxyhydroxides, r²SCAN's were 14% (0.16 eV) off on average, mostly too small, which passes our bar of 25%. LAK's and HSE06's were 12% off. In amorphous InGaZnO₄, ZnGa₂O₄ and ZnAl₂O₄, seven separations of O 1s from a metal's line, less the same in that metal's own oxide, were 92% (0.23 eV) off in r²SCAN, which misses that bar, though the sources themselves scatter by 0.1 to 0.3 eV. The shifts of metal–metal bonds in GaSe and InSe had the right sign and were 33% too small, but are too few for a test. No shift at a vacancy or a hydride was checked.", "series": "XPS shifts: added H atoms in amorphous In–Ga–Zn oxide (In:Ga:Zn = 1:1:2)", "cell": {"name": "cell 3, site 120", "atoms_with_no_defect": "In18 Ga18 Zn36 O90", "side_Å": 12.61, "film's_density_g/cm³": 5.67}, "charge": "−1", "hydrogen_is": "a hydroxyl", "atoms_within_4_Å_of_the_defect_or_described_below,_by_their_numbers_in_this_cell,_xyz_in_Å": "H 162: 0.00 0.00 0.00; O 120: 0.78 0.19 -0.59; O 143: -1.42 -0.09 0.93; Zn 44: 0.97 2.04 0.01; Zn 43: 2.01 -1.29 0.31; O 127: 0.49 -2.40 -0.49; In 5: 0.05 -0.99 -2.32; Ga 18: -1.91 1.65 0.47; O 73: -0.76 2.50 -0.73; O 119: -1.81 -1.43 -1.55; Ga 22: -0.97 -0.71 2.58; Ga 35: -1.41 -2.57 -0.14; O 76: 1.07 2.12 1.96; O 125: 0.48 -1.79 2.59; In 10: 2.62 0.41 2.24; O 100: 2.08 -0.69 -2.85; O 156: -0.69 0.67 -3.48; Zn 55: 0.09 2.27 -2.83; O 81: -3.43 1.32 -0.58; O 147: -1.99 2.72 1.96; In 9: -3.71 -0.65 -1.20", "about_this_form": ["In r²SCAN this form's highest filled level lies over the conduction edge or within 0.3 eV of it, so in a larger cell the band may take its electrons.", "Its H is bonded as at charge +1, and metals nearby trap the two further electrons. Except in Ga-rich films with no In, such forms nearly always lie over their site's form at +1 in HSE06, even with the Fermi level at the conduction edge."], "atoms": [{"line": "O 1s of atom 120", "is": "a hydroxyl's O", "neighbours_(and_how_many_O_each_metal_has)": "Zn at 1.95 Å (4 O), Zn at 2.13 Å (4 O), In at 2.22 Å (6 O); H at 0.996 Å", "from_the_defect_Å": 1.0, "in_the_perfect_film": "Zn at 1.88 Å (4 O), Zn at 1.88 Å (4 O), In at 2.08 Å (5 O)", "moved_from_there_Å": 1.65, "initial-state_shift_in_r²SCAN_eV": 0.3, "of_which_the_change_from_the_perfect_film_eV": 0.77, "shift_with_the_hole_eV": {"r²SCAN": 0.71, "LAK": 0.79, "HSE06": 0.68}}, {"line": "In 3d of atom 10", "is": "a metal with a share of the trapped electrons", "neighbours": "O at 2.08, 2.26, 2.32 and 2.40 Å; nearest metal Zn at 2.64 Å", "from_the_defect_Å": 3.47, "in_the_perfect_film": "O at 2.03, 2.08, 2.12, 2.19 and 2.22 Å; nearest metal Zn at 2.99 Å", "moved_from_there_Å": 0.25, "s_electrons_gained_in_r²SCAN": 0.2, "initial-state_shift_in_r²SCAN_eV": -0.23, "of_which_the_change_from_the_perfect_film_eV": 0.0, "shift_with_the_hole_eV": {"r²SCAN": -0.85, "LAK": -0.88, "HSE06": -0.99}}], "other_atoms_within_4_Å": {"columns": "the atom (and its neighbours), its distance from the defect in Å, its initial-state shift in r²SCAN, and the change in that from the perfect film, in eV", "rows": ["O 143 (Ga2, was Ga3) 1.70 -0.01 -0.66", "Zn 44 (4 O) 2.26 0.11 -0.10", "Zn 43 (4 O) 2.41 0.50 0.39", "O 127 (InGaZn2) 2.49 -0.26 -0.41", "In 5 (6 O, was 5 O) 2.53 -0.20 -0.29", "Ga 18 (4 O) 2.56 -0.05 -0.36", "O 73 (GaZn3) 2.71 -0.07 -0.51", "O 119 (In2Ga) 2.78 -0.40 -0.15", "Ga 22 (4 O) 2.84 -0.18 -0.30", "Ga 35 (5 O) 2.94 0.28 -0.17", "O 76 (InZn3) 3.07 -0.36 0.08", "O 125 (GaZn2) 3.18 -0.32 -0.30", "O 100 (In2Zn2) 3.60 -0.17 -0.19", "O 156 (In2Zn) 3.61 -0.21 -0.27", "Zn 55 (4 O) 3.63 0.54 -0.02", "O 81 (In2Ga) 3.72 0.45 -0.09", "O 147 (GaZn3) 3.90 -0.08 -0.08", "In 9 (5 O) 3.95 0.13 0.02"]}, "initial-state_shifts_in_r²SCAN_of_the_cell's_89_O_other_than_a_hydroxyl's": {"mean_change_from_the_perfect_film_of_the_10_within_4_Å_eV": -0.26, "greatest_eV": {"here": 0.81, "at_the_same_sites_in_the_perfect_film": 0.84}, "number_over_+0.8_eV": {"here": 2, "at_the_same_sites_in_the_perfect_film": 1}}, "rough_addition_to_the_shifts_beside_the_defect_if_it_were_alone,_with_no_background_or_free_carriers,_as_a_point_charge_in_the_film's_calculated_static_permittivity_eV": -0.23, "mean_seconds_for_one_hole_on_16_vCPUs,_with_the_last_two_starting_from_r²SCAN's_orbitals": {"the start in PBEsol": 212, "r²SCAN": 437, "LAK": 804, "HSE06": 2247}, "run_times": ["r²SCAN ground state, with core levels and field gradients, in VASP, 2 runs (162 to 163 atoms): 491 to 620 s each on 16 vCPUs (AMD EPYC, Intel Xeon).", "single points with a core hole in r²SCAN, then LAK, then HSE06, in VASP, 2 runs (163 atoms): 2,921 to 4,483 s each on 16 vCPUs (AMD EPYC, Intel Xeon).", "LAK ground state, with core levels and field gradients, in VASP (163 atoms): 887 s on 16 vCPUs (AMD EPYC).", "HSE06 ground state, with core levels and field gradients, in VASP (163 atoms): 3,330 s on 16 vCPUs (AMD EPYC)."]}